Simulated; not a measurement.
{"formula": "Hf2PdAg3", "space_group": "P4mm", "property": "electric field gradients and quadrupole couplings", "method": {"name": "r²SCAN", "program": "our DFT code", "known_error": "In our tests on 74 crystals, none a known magnet or with a U, 83 quadrupole couplings lay typically 10% from the measured ones, but small ones can be far off, and in four salts with nearly degenerate d orbitals Fe's Mössbauer splittings were mostly 1.6 to 3 times too large."}, "notes": ["The gradients are for atoms at rest. Vzz is the tensor's principal value of largest size. A coupling is the size of eQVzz/h, for the isotope's tabulated quadrupole moment Q (Stone, IAEA, INDC(NDS)-0833, 2021). A site's number counts its element's sites in the structure's order.", "Spin–orbit coupling is left out, which can move the gradients at and beside Hf. In our tests it moved some heavy elements' by next to nothing, and Bi's in Bi₂Se₃ by over half.", "The gradient at Pd is what is left of large parts that cancel. In our repeats of gradients over 0.3 × 10²¹ V/m² that passed our other checks, our DFT code's and VASP's sizes differed by over a quarter at 3 of 36 sites of Pd and 12 of 55 of Pt.", "The gradients are those of the magnetic state, whose order, uneven filling of the orbitals or slight distortion can give a site a gradient or an asymmetry that the structure's symmetry forbids. Where it makes a site's atoms differ, the largest is given. An NQR line leaves out the hyperfine field of that order, which would split it.", "The remaining notes are on the crystal's structure and ground state.", "r²SCAN can give a metal moments that are too large, or that the real one lacks, and can choose the wrong order."], "caution": "Some of these results are doubtful; see the notes after them.", "structure": {"cell": {"a": 3.496, "c": 8.822}, "sites": [["Hf", "1a", 0, 0, 0], ["Hf", "1b", 0.5, 0.5, 0.4841], ["Pd", "1a", 0, 0, 0.3344], ["Ag", "1a", 0, 0, 0.6636], ["Ag", "1b", 0.5, 0.5, 0.1655], ["Ag", "1b", 0.5, 0.5, 0.824]], "relaxed_in": "r²SCAN", "starting_structure": "a calculated one from the Open Quantum Materials Database"}, "values": {"sites": {"Hf1": {"Vzz_1e21_V_per_m2": 4.86, "asymmetry": 0.0, "Vzz_axis": "along c (along its bonds to Ag and Pd)", "isotope": "177Hf", "quadrupole_coupling_size_MHz": 396, "highest_NQR_line_MHz": 84.9}, "Hf2": {"Vzz_1e21_V_per_m2": 6.12, "asymmetry": 0.0, "Vzz_axis": "along c (towards a neighbouring Ag)", "isotope": "177Hf", "quadrupole_coupling_size_MHz": 499, "highest_NQR_line_MHz": 107}, "Pd": {"Vzz_1e21_V_per_m2": -5.09, "asymmetry": 0.0, "isotope": "105Pd", "quadrupole_coupling_size_MHz": 81.3, "highest_NQR_line_MHz": 24.4}, "Ag1": {"Vzz_1e21_V_per_m2": -4.0, "asymmetry": 0.0}, "Ag2": {"Vzz_1e21_V_per_m2": -0.29, "asymmetry": 0.0}, "Ag3": {"Vzz_1e21_V_per_m2": -0.79, "asymmetry": 0.0}}}, "ground_state": {"method": "r²SCAN", "program": "our DFT code", "energy_above_hull_meV_per_atom": 40, "magnetic_order": "antiferromagnetic", "kind_of_order_is_decided_in_this_method": false}, "notes_on_the_results": {"notes": ["At Hf1, a coarser mesh of k-points changes the gradient by 6%.", "At Pd, Ag1, Ag2 and Ag3, a coarser mesh of k-points may change the gradient by up to a quarter, or by 0.04 × 10²¹ V/m² where it is small.", "The remaining notes are on the crystal's structure and ground state.", "The magnetic order is undecided, since the lowest states are too close to rank with confidence."]}, "run_times": {"this_property": ["Our DFT code, r²SCAN single point with electric field gradients, 2 runs (12 atoms, spin-polarised): 1.7 min (392 k-points) and 2.3 min (900 k-points) on 16 vCPUs (AMD EPYC)."]}}